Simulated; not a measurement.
{"formula": "K2BrCl", "space_group": "R-3m", "property": "Bader charges", "method": {"name": "r²SCAN+rVV10, with Bader's analysis of the density", "program": "our DFT code", "known_error": "In our tests on over 100 crystals, our DFT code's and VASP's mean charges of an element differed by 0.01 e in the median, and by about 0.3 e at most, in perchlorates, where our DFT code's match a calculation with all the electrons."}, "notes": ["A Bader charge is not an oxidation state: in a salt it's usually smaller, and in an alloy it also counts how the atoms share the space.", "Our own script averages the atoms' charges, and gives any maximum of the density on a bond between two like atoms of a non-metal or metalloid to those atoms.", "The remaining notes are on the crystal's structure and ground state.", "The gap of a halide in r²SCAN+rVV10 is typically 25 to 35% too narrow, by our tests."], "values": {"mean_charges_e": {"K": 0.84, "Br": -0.83, "Cl": -0.85}, "mean_basin_volumes_Å3": {"K": 21.6, "Br": 46.7, "Cl": 40.2}}, "structure": {"cell": {"a": 4.515, "c": 22.138}, "sites": [["K", "6c", 0, 0, 0.2459], ["Br", "3a", 0, 0, 0], ["Cl", "3b", 0, 0, 0.5]], "relaxed_in": "r²SCAN+rVV10", "starting_structure": "a calculated one from the Materials Project"}, "ground_state": {"method": "r²SCAN+rVV10", "program": "our DFT code", "energy_above_hull_meV_per_atom": 3, "magnetic_order": "none"}, "run_times": {"this_property": ["Our DFT code, r²SCAN+rVV10 single point with Bader charges (4 atoms, 256 k-points): 10 s on 4 vCPUs (Intel Xeon)."]}}